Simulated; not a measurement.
{"formula": "Mg6Ni5Cu", "space_group": "Cmmm", "property": "relaxed structure and formation energy", "method": {"name": "r²SCAN", "program": "dft", "known_error": "On magnetic metals in our tests, it missed measured formation enthalpies by 0.08 eV per atom and volumes by 2% on average. Its competing phases and elements may have used any of our builds. Put on one zero, their energies agreed within 0.13 meV per atom in nine of ten, but about one magnetic run in fifty ended in another state."}, "notes": ["A learned potential took the relaxation's first steps, and DFT finished it. No distortion of lower symmetry was looked for, except any that an order of spins or orbitals brings, so the crystal may be unstable against one.", "The hull is built from a list of measured and predicted phases of these elements, in the same method. Most of those were relaxed by a learned potential and then loosely by DFT, which in a few left the potential's cell as it was.", "In our tests the cohesive energies of 22 transition metals missed by 0.4 eV per atom on average, and a compound carries its elements' errors in proportion.", "The states at the Fermi level are averaged over about 0.1 eV.", "A label such as Mg1 counts that element's sites, in the structure's order.", "The formation energy is relative to hcp Mg, ferromagnetic fcc Ni and fcc Cu.", "Our list of phases has no other structure of this formula, so none was compared."], "caution": "Some of these results are doubtful; see the notes after them.", "values": {"formation_energy_eV_per_atom": -0.077, "energy_above_hull_meV_per_atom": 64, "cohesive_energy_eV_per_atom": 3.2, "band_gap_eV": 0.0, "states_at_fermi_level_per_eV_per_atom": 0.39, "unenhanced_sommerfeld_coefficient_mJ_per_K2_per_mol_of_atoms": 0.92, "density_g_per_cm3": 4.98, "volume_Å3_per_atom": 13.97, "magnetic_order": "ferromagnetic", "kind_of_order_is_decided_in_this_method": true, "net_moment_μB_per_formula_unit": 1.2, "dimensions_of_bonding": 3, "is_polar": false, "nearest_neighbours_Å": {"Mg–Ni": 2.6, "Mg–Cu": 2.64}, "neighbours": {"Mg1": "6 Ni (2 at 2.60, 2 at 2.61 and 2 at 2.63 Å), 2 Cu at 2.64 Å and 6 Mg (1 at 2.99, 4 at 3.05 and 1 at 3.08 Å)", "Mg2": "7 Ni (4 at 2.62, 2 at 2.63 and 1 at 2.64 Å), 1 Cu at 2.66 Å and 6 Mg (2 at 3.00, 1 at 3.01 and 3 at 3.05 Å)", "Ni1": "8 Mg (4 at 2.61 and 4 at 2.64 Å), 4 Ni at 3.02 Å and 2 Cu at 3.03 Å", "Ni2": "8 Mg (2 at 2.60 and 6 at 2.62 Å) and 6 Ni (2 at 3.02, 2 at 3.03 and 2 at 3.06 Å)", "Ni3": "8 Mg (2 at 2.62 and 6 at 2.63 Å), 2 Cu at 3.03 Å and 4 Ni (2 at 3.03 and 2 at 3.05 Å)", "Cu": "8 Mg (4 at 2.64 and 4 at 2.66 Å) and 6 Ni at 3.03 Å"}, "lowest_mixture_of_other_formulas": [{"formula": "MgNi2", "space_group": "P6_3/mmc", "share_of_atoms": 0.5, "formation_energy_eV_per_atom": -0.167, "structure_is_from": "the Materials Project"}, {"formula": "Mg4NiCu", "space_group": "P6_222", "share_of_atoms": 0.5, "formation_energy_eV_per_atom": -0.113, "structure_is_from": "the Materials Project"}], "energy_above_that_mixture_meV_per_atom": 64}, "structure": {"cell": {"a": 4.292, "b": 12.889, "c": 6.063}, "sites": [["Mg", "4k", 0, 0, 0.2463], ["Mg", "8n", 0, 0.3314, 0.2481], ["Ni", "2b", 0.5, 0, 0], ["Ni", "4i", 0, 0.1652, 0], ["Ni", "4j", 0, 0.1658, 0.5], ["Cu", "2c", 0.5, 0, 0.5]], "relaxed_in": "r²SCAN", "before_relaxation": {"source": "a calculated one from the Alexandria database", "space_group": "P2/m", "cell": {"a": 4.328, "b": 6.137, "c": 6.773, "beta": 106.72}, "sites": [["Mg", "2i", 0, 0.2458, 0], ["Mg", "4o", 0.3295, 0.2478, 0.662], ["Ni", "1d", 0.5, 0, 0], ["Ni", "2m", 0.1674, 0, 0.33], ["Ni", "2n", 0.1674, 0.5, 0.3306], ["Cu", "1e", 0.5, 0.5, 0]]}}, "notes_on_the_results": {"notes": ["The crystal's relaxation began in space group P2/m with 12 atoms in the primitive cell, and ended within 0.03 Å of the higher symmetry of space group Cmmm.", "DFT often gives a metal weak moments that the real one lacks, so this one's may not be real."]}, "run_times": {"relaxation_and_ground_state": ["The learned potential PET-OMat, first guess at the structure, which DFT may not use (12 atoms): 7 s on 4 vCPUs (AMD EPYC).", "r²SCAN single point, 2 runs (12 atoms): 20 s (192 k-points, light settings) and 32 s (60 k-points, spin-polarised) on 4 vCPUs (Intel Xeon).", "r²SCAN single point, 6 runs (12 atoms, 192 k-points, spin-polarised, light settings): 9 to 35 s each on 16 vCPUs, summing to 1.9 min.", "r²SCAN relaxation, 6 runs (12 atoms): from 11 s (216 k-points, 4 steps) to 79 s (540 k-points, spin-polarised, 4 steps) on 16 vCPUs, summing to 4.2 min.", "r²SCAN single point with band energies (12 atoms, 540 k-points, bands at 378 k-points, spin-polarised): 97 s on 16 vCPUs (Intel Xeon).", "Together these used 2.1 vCPU-hours."]}}